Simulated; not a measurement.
{"formula": "AgCuIn2Te4", "space_group": "I-4", "property": "Seebeck coefficient against doping and temperature", "of": {"carriers": "holes"}, "method": {"name": "Boltzmann equation at a constant relaxation time, on HSE06's bands with spin–orbit coupling, as our own script fitted them to its levels and r²SCAN's", "program": "The DFT code and BoltzTraP2 26.3.1", "known_error": "In our tests on 16 doped crystals with gaps under 1 eV in r²SCAN, it missed 66 measured coefficients by 20 μV/K in the median, and nine in ten by under 70."}, "notes": ["BoltzTraP2 interpolated the bands from 173 k-points that symmetry leaves distinct, and misses further points near the edges by about 1 meV.", "Each mass is that of one parabolic band with as many holes and the same conductivity or Seebeck coefficient. Those are of the holes alone, and count the undoped crystal's own among them.", "The values without an axis are for grains of all orientations side by side.", "While one sign of carrier conducts, the coefficient depends on how the relaxation time changes with energy, and not on its length. The second set of values has scattering in proportion to the density of states, which in doped crystals missed measurements by more, nearly always falling short, and sometimes had the wrong sign.", "Doping only moves the Fermi level in the static crystal's bands, which is crude at 10²¹ per cm³. Phonon drag and polarons are left out, and whether the crystal can be so doped or so heated isn't calculated.", "The remaining notes are on the crystal's structure and ground state.", "The ground state's two gaps alone don't show whether spin–orbit coupling has inverted the bands.", "r²SCAN+rVV10 puts Cu's and Ag's filled d levels too high, so such a compound's gap is typically 0.6 to 1.1 eV too narrow, and can close.", "With spin–orbit coupling a gap in r²SCAN+rVV10 is usually too narrow, unless the bands are inverted, so it needn't be nearer the real one than the gap without."], "caution": "Some of these results are doubtful; see the notes after them.", "values": {"net_doping_per_cm3": [1e+18, 1e+19, 1e+20, 1e+21], "seebeck_coefficient_microvolt_per_K": {"300 K": [440, 248, 92, 30], "600 K": [537, 341, 161, 59], "900 K": [496, 400, 215, 86]}, "seebeck_coefficient_with_scattering_by_density_of_states_microvolt_per_K": {"300 K": [367, 187, 55, 9], "600 K": [465, 277, 106, 18], "900 K": [-195, 310, 148, 29]}, "seebeck_coefficient_by_axis_microvolt_per_K": {"a": {"300 K": [440, 248, 92, 30], "600 K": [537, 341, 161, 58], "900 K": [492, 400, 214, 84]}, "c": {"300 K": [441, 248, 91, 31], "600 K": [537, 341, 162, 62], "900 K": [506, 401, 216, 90]}}, "conductivity_over_relaxation_time_1e18_per_ohm_m_s": {"300 K": [0.063, 0.62, 5.8, 42], "600 K": [0.058, 0.57, 5.4, 41], "900 K": [0.059, 0.53, 5.0, 40]}, "conductivity_over_relaxation_time_by_axis_1e18_per_ohm_m_s": {"a": {"300 K": [0.063, 0.62, 5.8, 42], "600 K": [0.058, 0.57, 5.4, 41], "900 K": [0.059, 0.53, 5.1, 40]}, "c": {"300 K": [0.062, 0.62, 5.7, 42], "600 K": [0.057, 0.57, 5.4, 41], "900 K": [0.058, 0.52, 5.0, 41]}}, "undoped_seebeck_coefficient_microvolt_per_K": {"600 K": -413, "900 K": -264}, "undoped_seebeck_coefficient_with_scattering_by_density_of_states_microvolt_per_K": {"600 K": -623, "900 K": -412}, "undoped_seebeck_coefficient_by_axis_microvolt_per_K": {"a": {"600 K": -422, "900 K": -274}, "c": {"600 K": -393, "900 K": -241}}, "undoped_conductivity_over_relaxation_time_1e18_per_ohm_m_s": {"600 K": 0.002, "900 K": 0.04}, "undoped_conductivity_over_relaxation_time_by_axis_1e18_per_ohm_m_s": {"a": {"600 K": 0.0021, "900 K": 0.041}, "c": {"600 K": 0.0019, "900 K": 0.037}}, "undoped_carriers_of_each_sign_per_cm3": {"600 K": 6000000000000000.0, "900 K": 1.4e+17}, "fermi_level_below_the_valence_band_top_eV": {"300 K": [-0.06, 0.01, 0.11, 0.41], "600 K": [-0.18, -0.06, 0.09, 0.41], "900 K": [-0.33, -0.15, 0.05, 0.39]}, "conductivity_mass_in_electron_masses": {"300 K": [0.45, 0.45, 0.49, 0.68], "600 K": [0.49, 0.49, 0.52, 0.69], "900 K": [0.53, 0.54, 0.56, 0.7]}, "seebeck_mass_in_electron_masses": {"300 K": [0.66, 0.67, 0.7, 1.0], "600 K": [0.7, 0.7, 0.73, 1.0], "900 K": [0.75, 0.76, 0.78, 1.0]}, "highest_power_factor_over_relaxation_time_1e10_W_per_m_K2_s": {"300 K": 5.1, "600 K": 14, "900 K": 30}, "doping_at_that_power_factor_per_cm3": {"300 K": 5e+19, "600 K": 2e+20, "900 K": 8e+20}, "seebeck_coefficient_at_that_power_factor_microvolt_per_K": {"300 K": 128, "600 K": 126, "900 K": 95}, "with_a_coefficient_of_at_least_100_microvolt_per_K": {"highest_power_factor_over_relaxation_time_1e10_W_per_m_K2_s": {"900 K": 30}, "doping_at_that_power_factor_per_cm3": {"900 K": 7e+20}, "seebeck_coefficient_at_that_power_factor_microvolt_per_K": {"900 K": 101}}, "gap_of_these_bands_eV": 0.75}, "structure": {"cell": {"a": 6.316, "c": 12.662}, "sites": [["Ag", "2a", 0, 0, 0], ["Cu", "2c", 0, 0.5, 0.25], ["In", "2b", 0, 0, 0.5], ["In", "2d", 0, 0.5, 0.75], ["Te", "8g", 0.2304, 0.2637, 0.1308]], "relaxed_in": "r²SCAN+rVV10", "starting_structure": "a calculated one from the Materials Project"}, "ground_state": {"method": "r²SCAN+rVV10", "program": "dft", "energy_above_hull_meV_per_atom": 3, "magnetic_order": "none"}, "notes_on_the_results": {"notes": ["The bands are r²SCAN's, corrected by a fit to HSE06's own levels at 35 k-points. Near the edges the fit misses a point that is left out of it by about 3 meV, on average.", "The bands have a gap of 0.75 eV, against a gap of 0.30 eV in r²SCAN with spin–orbit coupling. HSE06 was made self-consistent on a thin k-mesh, which can widen a narrow gap by about 0.05 eV.", "Within 0.3 eV of their top, the valence bands have maxima at Γ (one valley) and at Γ (one valley, 0.02 eV lower).", "The undoped crystal's own electrons and holes change the coefficient by 10 μV/K or more up to 10¹⁸ per cm³ at 900 K, and the second set's often at heavier doping and lower temperature too. Those values hang on the gap, and on giving electrons and holes the same relaxation time.", "The undoped values hang on the gap, and the coefficient above all on the assumption that electrons and holes have the same relaxation time. At 600 K they hold only for a perfect crystal, since a real one's defects can outnumber so few carriers. At 300 K the gap is too wide for the sums to give them.", "The highest power factor is sought among the dopings of 10¹⁷ to 10²¹ per cm³ that give the coefficient the carriers' own sign, and leave the Fermi level within 0.5 eV of the gap. At 900 K its coefficient is under 100 μV/K in size, so the carriers' own conduction of heat would leave a poor thermoelectric."]}, "run_times": {"this_property": ["r²SCAN single point, 2 runs (8 atoms): 9 s (36 k-points) and 17 s (144 k-points) on 4 vCPUs (AMD EPYC).", "r²SCAN single point with band energies, 2 runs (8 atoms, 5×5×5 k-mesh): 14 s (bands at 3 k-points) and 32 s (bands at 80 k-points) on 4 vCPUs (AMD EPYC).", "r²SCAN+SOC single point with band energies, 6 runs (8 atoms, 75 k-points): from 12 s (bands at 7 k-points) to 60 s (bands at 80 k-points) on 16 vCPUs (AMD EPYC), summing to 3.1 min.", "Gaussian-process model of a hybrid's correction to the bands, 3 runs: 1 to 2 s each on 4 vCPUs (AMD EPYC), summing to 4 s.", "HSE06+SOC single point with band energies, 2 runs (8 atoms, 16 k-points, light settings): 4.1 min (bands at 12 k-points) and 4.9 min (bands at 18 k-points) on 16 vCPUs (AMD EPYC).", "BoltzTraP2, band interpolation and Boltzmann transport (8 atoms, 10 bands, 173 irreducible k-points): 9 s on 4 vCPUs (AMD EPYC).", "BoltzTraP2, band interpolation and search for valleys (8 atoms, 10 bands, 173 irreducible k-points): 7 s on 4 vCPUs (AMD EPYC).", "Together these used 3.3 vCPU-hours."]}}